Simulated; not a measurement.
{"formula": "RbHf2Br9", "space_group": "P2/c", "property": "band gap", "method": {"name": "HSE06, without phonons or spin–orbit coupling, but for the values that name the coupling", "program": "dft", "known_error": "In our tests on ten ionic halides to which it gave 4 to 6 eV, HSE06 was 1.1 to 2.6 eV narrower than the measured band gap."}, "notes": ["HSE06's band edges were sought on its k-mesh, at points where the ground state's bands lie at or near their edges, and where its own levels pointed to a narrower gap. So a place that symmetry doesn't fix is usually taken from those bands, and is only rough.", "The change that spin–orbit coupling makes to the gap is from HSE06 made self-consistent with it.", "Coordinates of k are in the reciprocal axes of the conventional cell."], "values": {"band_gap_eV": 4.08, "gap_type": "indirect", "valence_top_at": "zone-boundary point k = (0, 0.5, 0)", "conduction_bottom_at": "zone-boundary point k = (0.5, 0, 0)", "least_direct_gap_eV": 4.22, "least_direct_gap_at": "near k = (0.42, 0.2, 0.07)", "band_gap_with_spin_orbit_eV": 3.98, "least_direct_gap_with_spin_orbit_eV": 4.06}, "structure": {"cell": {"a": 9.884, "b": 6.639, "c": 12.816, "beta": 112.66}, "sites": [["Rb", "2e", 0, 0.0885, 0.25], ["Hf", "4g", 0.3222, 0.2433, 0.6315], ["Br", "2f", 0.5, 0.4535, 0.25], ["Br", "4g", 0.1034, 0.3977, 0.6552], ["Br", "4g", 0.2001, 0.0884, 0.0548], ["Br", "4g", 0.2904, 0.4007, 0.4469], ["Br", "4g", 0.4124, 0.0873, 0.8464]], "relaxed_in": "r²SCAN+rVV10", "starting_structure": "a calculated one from the Materials Project"}, "ground_state": {"method": "r²SCAN+rVV10", "program": "dft", "energy_above_hull_meV_per_atom": 3, "band_gap_eV": 3.35, "band_gap_with_spin_orbit_eV": 3.28, "magnetic_order": "none"}, "run_times": {"this_property": ["HSE06 single point with band energies, 2 runs (24 atoms, 9 k-points): 30 s (bands at 3 k-points) and 74 s (bands at 9 k-points) on 16 vCPUs (AMD EPYC).", "HSE06+SOC single point with band energies (24 atoms, 9 k-points, bands at 3 k-points): 3.2 min on 32 vCPUs (AMD EPYC).", "Together these used 2.2 vCPU-hours."]}}